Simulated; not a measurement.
{"formula": "Au2SeS", "space_group": "Cm", "property": "lattice thermal conductivity", "of": {"temperature_K": 300}, "method": {"name": "the phonons' Boltzmann equation with three-phonon, four-phonon and isotope scattering, and wave-like tunnelling between branches, on forces from r²SCAN+rVV10", "program": "The DFT code, phono3py 4.13 and FourPhonon 1.3, with our own scripts for the force constants", "known_error": "In our test of r²SCAN+rVV10 near 300 K on 14 crystals of layers or chains, and none of molecules, it was typically a factor of 1.4 from the measured value, and mostly too high."}, "notes": ["Se and S are ordered here on sites with like surroundings, over which a real sample may mix them at random. The conductivity is the ordered model's. Scattering by disorder is left out, so the disordered alloy's may be several times lower, above all where it mixes unlike masses.", "The conductivity is a mean over directions, for the perfect lattice as it is at 0 K, whether or not that survives to this temperature.", "The force constants were fitted to the forces in 250 randomly displaced supercells, with Born charges found by perturbation theory with r²SCAN.", "Across weak bonds the value is the least sure: in three layered crystals, other random supercells moved it by 11 to 24%, and the ratio of the best direction to the worst by up to 37%.", "The strongest bonds set the cubic forces' share, which says little of a loosely held atom.", "The carriers' medians are weighted by the heat that each mode carries, and that of the free path needn't be the product of the other two. These medians follow whichever modes still carry the heat, so more scattering can raise them.", "The carriers' speed along a direction is only its part that way, and the figures that name no direction are of the mean.", "Branches are counted from the lowest at each wavevector.", "The phonons' mesh has 3,762 wavevectors, and a listed mode's share of the heat is that of all its equivalent wavevectors together. The modes nearest Γ also stand for the longer waves that the mesh misses, so their shares, and those of the lowest frequencies, depend on the mesh.", "The grains' walls are taken to scatter every phonon. The values by axis within one grain include tunnelling.", "An element's sites are numbered in the order in which the structure lists them.", "Wavevectors q are in the reciprocal axes of the conventional cell.", "The values leave out spin–orbit coupling."], "caution": "The crystal's structure or ground state is in some doubt; see the notes after the results.", "values": {"conductivity_W_per_m_K": 9.1, "conductivity_by_axis_W_per_m_K": {"a": 2.5, "b": 18, "c": 7.8}, "principal_conductivities_W_per_m_K": [1.9, 7.8, 18], "isotopically_pure_conductivity_W_per_m_K": 9.2, "conductivity_in_100_nm_grains_W_per_m_K": 6.0, "conductivity_by_axis_within_one_100_nm_grain_W_per_m_K": {"a": 1.6, "b": 11, "c": 5.3}, "frequency_below_which_heat_is_carried_in_100_nm_grains_cm-1": {"50%": 51, "90%": 103}, "percent_of_heat_by_the_lowest_three_branches_in_100_nm_grains": 59, "lattice_thermal_diffusivity_mm2_per_s": 5.3, "isochoric_heat_capacity_MJ_per_m3_K": 1.72, "heat_carriers": {"median_free_path_nm": 40, "median_speed_km_per_s": 1.5, "median_lifetime_ps": 30, "percent_of_heat_capacity_that_carries_half_the_heat": 6.2}, "heat_carriers_along_the_best_direction": {"median_speed_km_per_s": 1.5, "median_lifetime_ps": 28, "percent_of_heat_capacity_that_carries_half_the_heat": 3.9}, "heat_carriers_along_the_worst_direction": {"median_speed_km_per_s": 0.68, "median_lifetime_ps": 36, "percent_of_heat_capacity_that_carries_half_the_heat": 1.2}, "frequency_below_which_heat_is_carried_cm-1": {"50%": 42, "90%": 99}, "percent_of_heat_by_frequency_cm-1": {"0 to 20": 16, "20 to 40": 32, "40 to 60": 17, "60 to 80": 14, "80 to 100": 10, "100 to 120": 7, "over 120": 3}, "percent_of_heat_by_branch": {"1": 20, "2": 21, "3": 25, "4": 6, "5": 13, "6": 13, "7 to 12": 1}, "modes_that_carry_the_most_heat": [{"branch": 3, "at": "q = (1/9, 1/19, 0)", "equivalent_wavevectors": 4, "frequency_cm-1": 18, "speed_km_per_s": 3.1, "lifetime_ps": 130, "percent_of_heat": 1.2}, {"branch": 3, "at": "q = (0, 1/19, 0)", "equivalent_wavevectors": 2, "frequency_cm-1": 17, "speed_km_per_s": 3.3, "lifetime_ps": 180, "percent_of_heat": 1.1}, {"branch": 3, "at": "q = (0, 1/19, 1/11)", "equivalent_wavevectors": 4, "frequency_cm-1": 20, "speed_km_per_s": 3.1, "lifetime_ps": 79, "percent_of_heat": 0.7}, {"branch": 3, "at": "q = (1/9, 1/19, −1/11)", "equivalent_wavevectors": 4, "frequency_cm-1": 20, "speed_km_per_s": 2.8, "lifetime_ps": 97, "percent_of_heat": 0.7}, {"branch": 3, "at": "q = (0, 0, 1/11)", "equivalent_wavevectors": 2, "frequency_cm-1": 12, "speed_km_per_s": 2.4, "lifetime_ps": 160, "percent_of_heat": 0.5}, {"branch": 2, "at": "q = (0, 1/19, 1/11)", "equivalent_wavevectors": 4, "frequency_cm-1": 11, "speed_km_per_s": 1.9, "lifetime_ps": 150, "percent_of_heat": 0.5}, {"branch": 2, "at": "q = (2/9, 1/19, −1/11)", "equivalent_wavevectors": 4, "frequency_cm-1": 17, "speed_km_per_s": 2.6, "lifetime_ps": 81, "percent_of_heat": 0.4}, {"branch": 2, "at": "q = (1/9, 0, −1/11)", "equivalent_wavevectors": 2, "frequency_cm-1": 5, "speed_km_per_s": 1.3, "lifetime_ps": 420, "percent_of_heat": 0.4}], "heat_capacity_weighted_anharmonic_linewidth_percent_of_frequency": 0.62, "cubic_forces_at_classical_thermal_displacements_percent_of_harmonic": 18, "four_phonon_percent_of_heat_carrying_phonons_scattering": 13, "tunnelling_percent_of_conductivity": 0}, "structure": {"cell": {"a": 8.284, "b": 3.59, "c": 6.262, "beta": 104.91}, "sites": [["Au", "2a", 0, 0, 0], ["Au", "2a", 0.4996, 0, 0.4857], ["Se", "2a", 0.1581, 0, 0.7236], ["S", "2a", 0.8529, 0, 0.2667]], "relaxed_in": "r²SCAN+rVV10", "starting_structure": "a calculated one from the Open Quantum Materials Database"}, "ground_state": {"method": "r²SCAN+rVV10", "program": "dft", "energy_above_hull_meV_per_atom": 4, "magnetic_order": "none"}, "notes_on_the_results": {"notes": ["The direction of the lowest principal value lies 3° from the normal to b and c.", "The conductivity would be 23% higher without four-phonon scattering, and 13% lower in the relaxation-time approximation.", "Our own correction for the longest sound waves, which phono3py's mesh samples poorly, gives 4% of the conductivity.", "By the fitted force constants, the lowest optical mode at Γ is 58 cm⁻¹, with 90% of its kinetic energy on Au (55% on Au1 and 35% on Au2); and the lowest mode of the waves that double the cell, at q = (1, 0, 1/2), is 22 cm⁻¹, moving the atoms mostly along b, with 65% of its kinetic energy on Au (65% on Au2) and 25% on Se. Under 40 cm⁻¹ the fit can be off by tens of cm⁻¹, and can hide a weak instability. A mode can be low because its atoms are heavy, so these shares needn't show which atom is held most loosely.", "A separate calculation of its harmonic spectrum, by frozen waves, found no imaginary mode at its own wavevectors.", "The remaining notes are on the crystal's structure and ground state.", "In r²SCAN+rVV10, a gap as narrow as this crystal's is often half the real one, or less."]}, "run_times": {"this_property": ["Drawing of randomly displaced supercells: 2 s on 4 vCPUs (AMD EPYC).", "r²SCAN+rVV10 single point, 254 runs: from 8 s (20 atoms, 36 k-points) to 63 s (32 atoms, 80 k-points) on 16 vCPUs, summing to 79 min.", "r²SCAN DFPT permittivity and Born charges with their ground state (4 atoms, 240 k-points, further k-points of its own for the field's response): 25 s on 16 vCPUs (AMD EPYC).", "phono3py and FourPhonon, phonon Boltzmann transport with three-phonon scattering and randomly sampled four-phonon processes, after a fit of force constants to given forces (4 atoms, 3,762 three-phonon q-points): 8.2 min on 16 vCPUs (AMD EPYC).", "Together these used 23 vCPU-hours."]}}